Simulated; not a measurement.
{"defect": "interstitial H", "place": "0.4 Å into the monolayer MoS₂ from interface 2, monolayer MoS₂ over amorphous SiO₂", "stack": "amorphous SiO₂ on monolayer MoS₂", "series": ["interstitial H in a stack of amorphous SiO₂ on monolayer MoS₂, by its depth at interface 2, monolayer MoS₂ over amorphous SiO₂"], "model": "The clean cell has 183 atoms and is 12.7 × 11.0 Å in the plane. It repeats 6 Å of monolayer MoS₂ and 16 Å of amorphous SiO₂, with no vacuum. The periodic stack alternates unstrained monolayer MoS₂ with amorphous SiO₂, whose outermost O atoms are 14 Å apart, across van der Waals gaps. The oxide's faces have 2.9 hydroxyl groups per nm². The oxide was melted and quenched alone, between flat walls, on the learned potential NEP89, and then annealed on the learned potential PET-MAD, while a restraint kept the film from polarising along the normal. This one was chosen from 8 that r²SCAN+rVV10 relaxed, by their energies, gaps, built-in fields and odd coordinations. r²SCAN+rVV10 aged it by keeping whichever of 84 local disturbances lowered it, and relaxed its atoms and its period. It is one model of many possible local structures.", "method": "Plane-wave PAW DFT in our DFT code, with waves that fade out about a cutoff of 510 eV and end at 561, the one k-point (¼, ¼, ¼) and 0.01 eV of Gaussian smearing. The meta-GGA r²SCAN and the screened hybrid HSE06 each relaxed all the atoms, at a fixed lattice. In this stack r²SCAN has rVV10 and HSE06 has D3(BJ), and the others have no dispersion. In the model that corrects for periodic images, the sheet has its bulk crystal's permittivities over one layer's spacing, and a further 0.6 Å of vacuum, with smoothed edges, parts it from the insulator on each side. That width was fitted to the far atoms' potentials in 58 charged states of such stacks with glasses, and in five with h-BN. The learned potential PET-MAD, which knows no charge, relaxed 104 starts near this site and proposed 21 forms. Rough neutral single points, and then the relaxed states' orbitals, suggested which charges could be stable with the Fermi level between about -1.6 and 3.7 eV on HSE06's scale below. No charge past ±4 was tried, nor past ±2 in a cell that differs from the clean one only by an O atom or an added H. r²SCAN relaxed the likeliest forms, and some that were built by rule, with the charge +1, 0 or −1. In each charge that it held, it also relaxed any new form among the lowest two that another learned potential found from those forms and 32 or more distortions. That search had two rounds, whose starts and forms are counted together, repeats included. The second had more and other distortions, and handed up to twice as many forms to r²SCAN. HSE06 relaxed the lowest of them and further starts, with the charge +1, 0 or −1. Each charge's lowest state was then solved again, in every functional, with a free spin and a search for lower electronic states. A charge counts only if it stays at the defect. Its periodic images are removed by this study's own solution of Komsa and Pasquarello's model, with a Gaussian charge and a fitted dipole between layers of calculated permittivity, lined up at the far atoms. As a check, HSE06 relaxed each state again in a cell of twice the area, without that search. A layer's band edges are calculated apart, in the same functional on a k-mesh, and lined up by the potential at its inner atoms. They are the bulk material's, and lack a thin layer's confinement, though a monolayer's are those of the lone sheet. A crystal's have r²SCAN's shift from spin–orbit coupling, which nothing else has, and a glass's lie in the tails of its bands. No energy has vibrations or temperature.", "known_errors": "Against 10 measured levels of dangling bonds at Si and SiC under SiO₂, HSE06 was 0.58 eV off on average (28% of the gap). That failed our check, as it did no better between like cases than predicting no change. On Si its +1/0 levels were on average 0.31 eV too low (28%), and its 0/−1 levels 0.13 eV too high (12%). On SiC those of a C adatom over a second-layer C, which may not be the measured centre, were 2.01 eV too high (62%). Against 46 measured levels of main-group defects in bulk crystals, placed in the middle of such stacks' channels, HSE06 gave a value for 43, and was 0.13 eV off on average (7% of the gap). That missed our marks, but beat predicting no change between like cases. Against 24 measured levels of transition metals placed likewise, HSE06 was 0.18 eV off on average (13% of the gap). That passed our check. Against 9 measured levels in insulators, which are less surely assigned, HSE06 gave a value for 7, and was 0.54 eV off on average (8% of the insulator's calculated gap), mostly too low. That missed our marks, but beat predicting no change between like cases. Against 36 measured valence offsets at insulators, HSE06 was 0.73 eV off on average (36% of their size), mostly too low. That missed our marks, but beat predicting no change between like cases. HSE06's isotropic hyperfine couplings were a median of 22% from 9 measured ones. That missed our marks, but beat predicting no change between like cases. This stack's HSE06 barrier for holes from MoS₂ into amorphous SiO₂, as a mean over its interfaces, is 1.17 eV (30%) under one laboratory's measurement. A 4×4 k-mesh moved r²SCAN's formation energies of seven defects by up to 0.03 eV (about 1%) in a stack on Si that is 12 Å wide, and a Si vacancy's by 0.18 eV (about 5%) in one of 11 Å. The search for forms had one round unless the method says two, and it can miss a lower one, above all in a glass. After one round, a harder search put some charge over 0.1 eV lower in r²SCAN in 18 of 70 random defects, by 0.55 eV on average (19% of those formation energies) and up to 1.3. After two, a third round did so in 8 of 50 others, by 0.47 eV on average (23% of those formation energies) and up to 1.0. A state with fewer than two unpaired electrons had our DFT code's light search for lower electronic states, and its standard one lowered none of 180 such states. In 139 defects, VASP's r²SCAN levels on the same structures differed by 0.02 eV on average (0.8% of the first layer's HSE06 gap).", "conventions": "Edges, levels and orbitals count from each functional's own valence edge of monolayer MoS₂, where that layer comes nearest to the defect. A formation energy has the Fermi level there, and exchanges atoms with H₂ molecules. Atoms keep their numbers in the clean stack. The near atoms' places count from the defect's centre, with z across the layers. Each is at its periodic image nearest that, so a bond may cross the cell's edge. An IAO charge is an atom's charge in our DFT code's intrinsic atomic orbitals. A distortion leaves out any shift of the whole sheet against the film.", "band_edges_eV": {"HSE06": {"monolayer MoS₂": {"valence": 0.0, "conduction": 2.12}, "amorphous SiO₂": {"valence": -2.77, "conduction": 4.7}}, "HISS": {"monolayer MoS₂": {"valence": 0.0, "conduction": 2.14}, "amorphous SiO₂": {"valence": -3.4, "conduction": 5.14}}, "TASK": {"monolayer MoS₂": {"valence": 0.0, "conduction": 1.76}, "amorphous SiO₂": {"valence": -2.4, "conduction": 6.1}}, "r²SCAN": {"monolayer MoS₂": {"valence": 0.0, "conduction": 1.73}, "amorphous SiO₂": {"valence": -2.14, "conduction": 4.1}}}, "lowest held charges as the Fermi level rises through the gap of monolayer MoS₂": {"HSE06": ["+1", "−1"], "HISS": ["+1", "−1"], "TASK": ["+1"], "r²SCAN": ["+1", "−1"]}, "charge_transition_levels": [{"charges": "+1/0", "eV": {"HSE06": 2.07, "HISS": 2.07, "TASK": 1.85, "r²SCAN": 1.8}, "against monolayer MoS₂": {"in the gap": ["HSE06", "HISS"], "over the conduction edge": ["TASK", "r²SCAN"]}, "in_HSE06": {"both_charges_can_be_the_lowest": false, "mass_weighted_distortion_angstrom_root_u": 3.6, "note": "The two charges differ in their bonds, so the distortion and any relaxation energy include that rebonding, which may have a barrier.", "from the edges of monolayer MoS₂, eV": {"over_valence": 2.07, "under_conduction": 0.05}, "from the edges of amorphous SiO₂, eV": {"over_valence": 4.84, "under_conduction": 2.63}, "at the fixed atoms of charge 0": {"vertical_level_eV": 0.73, "relaxation_energy_eV": 1.34}, "eV in a cell of twice the area": 2.0}}, {"charges": "+1/−1", "eV": {"HSE06": 1.98, "HISS": 2.04, "TASK": 1.8, "r²SCAN": 1.71}, "against monolayer MoS₂": {"in the gap": ["HSE06", "HISS", "r²SCAN"], "over the conduction edge": ["TASK"]}, "in_HSE06": {"both_charges_can_be_the_lowest": true, "mass_weighted_distortion_angstrom_root_u": 5.5, "note": "The two charges differ in their bonds, so the distortion and any relaxation energy include that rebonding, which may have a barrier.", "from the edges of monolayer MoS₂, eV": {"over_valence": 1.98, "under_conduction": 0.14}, "from the edges of amorphous SiO₂, eV": {"over_valence": 4.75, "under_conduction": 2.72}, "eV in a cell of twice the area": 1.99}}, {"charges": "0/−1", "eV": {"HSE06": 1.89, "HISS": 2.0, "TASK": 1.75, "r²SCAN": 1.62}, "against monolayer MoS₂": {"in the gap": ["HSE06", "HISS", "TASK", "r²SCAN"]}, "in_HSE06": {"both_charges_can_be_the_lowest": false, "note_on_the_distortion": "Its largest move is H180's, about 7 Å from the defect, and may be a rearrangement of the stack's own. The atoms within 5 Å of the defect give 1.5 Å√u.", "from the edges of monolayer MoS₂, eV": {"over_valence": 1.89, "under_conduction": 0.23}, "from the edges of amorphous SiO₂, eV": {"over_valence": 4.66, "under_conduction": 2.81}, "at the fixed atoms of charge 0": {"vertical_level_eV": 2.2, "relaxation_energy_eV": 0.32}, "eV in a cell of twice the area": 1.98}}], "U = E(q+1) + E(q−1) − 2E(q), in eV, by q": {"0": {"HSE06": -0.18, "HISS": -0.06, "TASK": -0.1, "r²SCAN": -0.18}}, "charge_states": [{"charge": "+1", "formation_energy_eV": {"HSE06": -0.67, "HISS": -0.7, "r²SCAN": -0.33}, "in_HSE06": {"net_spin_moment_mu_B": 0, "atoms": [{"atom": "H184", "bonds_angstrom": {"O133": 0.992}, "iao_charge": 0.41}], "new_bonds_angstrom": {"O133–H184": 0.99}, "largest_move_of_a_host_atom_angstrom": {"within 5 Å": 0.35, "beyond": 0.29}, "included_correction_for_periodic_images_eV": 0.15, "near_atoms_angstrom": {"S16": [1.1, -0.5, 1.13], "H184": [1.97, -0.36, -0.84], "S47": [-2.07, -0.49, 1.12], "S31": [-0.49, 2.25, 1.12], "O105": [-0.98, -0.48, -2.82], "Mo48": [-0.49, -1.43, 2.65], "O133": [2.8, -0.21, -1.36], "Mo1": [1.11, 1.34, 2.66], "O147": [-2.19, -2.25, -1.44], "S44": [-0.48, -3.26, 1.12], "Mo29": [-2.07, 1.33, 2.66], "H182": [3.55, -0.29, -0.7], "S3": [2.7, 2.26, 1.13], "Si58": [0.04, 0.32, -3.79], "Si69": [-2.18, -1.59, -2.9], "O139": [0.16, 1.92, -3.51], "Mo26": [2.69, -1.42, 2.66]}}, "change of HSE06's formation energy in a cell of twice the area, eV": 0.07, "higher_forms_without_the_electronic_search": {"r²SCAN": [{"eV_higher": 0.13, "net_spin_moment_mu_B": 0, "new_bonds_angstrom": {"O133–H184": 0.98}}, {"eV_higher": 0.5, "net_spin_moment_mu_B": 0, "new_bonds_angstrom": {"O139–H184": 0.98}}, {"eV_higher": 0.56, "net_spin_moment_mu_B": 0, "new_bonds_angstrom": {"S3–H184": 1.37}}, {"eV_higher": 0.67, "net_spin_moment_mu_B": 0, "new_bonds_angstrom": {"O162–H184": 0.97}}]}}, {"charge": "0", "formation_energy_eV": {"HSE06": 1.4, "HISS": 1.37, "r²SCAN": 1.47}, "in_HSE06": {"net_spin_moment_mu_B": 1, "atoms": [{"atom": "H184", "bonds_angstrom": {"S16": 1.374}, "iao_charge": 0.1}, {"atom": "Mo26", "bonds_angstrom": {"S15": 2.365, "S13": 2.369, "S27": 2.372, "S28": 2.392, "S14": 2.397, "S16": 2.695}, "iao_charge": 0.4, "iao_charge_in_the_clean_stack": 0.41}], "new_bonds_angstrom": {"S16–H184": 1.37}, "largest_move_of_a_host_atom_angstrom": {"within 5 Å": 0.2, "beyond": 0.07}, "hirshfeld_spins": {"Mo26": 0.68, "S16": 0.12}, "hyperfine_couplings_MHz": [{"atom": "H184", "isotope": "H-1", "isotropic": 204.9, "principal_values": [203.6, 204.5, 206.6]}, {"atom": "S16", "isotope": "S-33", "isotropic": 154.6, "principal_values": [142.0, 155.4, 166.4]}, {"atom": "Mo26", "isotope": "Mo-95", "isotropic": 43.3, "principal_values": [8.6, 36.7, 84.5]}, {"atom": "Mo6", "isotope": "Mo-95", "isotropic": -5.9, "principal_values": [-9.6, -5.5, -2.5]}], "localised_orbitals": [{"eV": 0.69, "spin": "up", "filling": 1.0, "share_on_the_near_atoms": 0.68, "largest_shares": {"Mo26": 0.37, "S16": 0.11, "H184": 0.08}}], "included_correction_for_periodic_images_eV": 0.0, "near_atoms_angstrom": {"H184": [0.0, 0.0, 0.0], "S16": [0.81, -0.47, 1.01], "S47": [-2.28, -0.51, 1.15], "S31": [-0.68, 2.24, 1.14], "O105": [-0.88, -0.49, -2.86], "O133": [2.64, -0.07, -1.5], "Mo48": [-0.68, -1.44, 2.65], "Mo1": [0.91, 1.32, 2.65], "H182": [3.29, -0.19, -0.8], "O147": [-2.16, -2.22, -1.45], "S44": [-0.65, -3.29, 1.15], "S3": [2.53, 2.23, 1.15], "Mo29": [-2.25, 1.31, 2.69], "Si58": [0.15, 0.29, -3.84], "Si69": [-2.11, -1.57, -2.92], "O139": [0.25, 1.89, -3.53], "Mo26": [2.57, -1.47, 2.79], "S14": [2.53, -3.26, 1.19], "S15": [0.92, -0.52, 4.19], "S28": [4.11, -0.54, 1.22], "S13": [2.51, -3.31, 4.28], "S27": [4.13, -0.5, 4.28]}}, "change of HSE06's formation energy in a cell of twice the area, eV": 0.0, "higher_forms_without_the_electronic_search": {"r²SCAN": [{"eV_higher": 0.04, "net_spin_moment_mu_B": 1, "new_bonds_angstrom": {"S3–H184": 1.39}}]}}, {"charge": "−1", "formation_energy_eV": {"HSE06": 3.28, "HISS": 3.37, "r²SCAN": 3.09}, "in_HSE06": {"net_spin_moment_mu_B": 0, "atoms": [{"atom": "H184", "bonds_angstrom": {"S16": 1.393}, "iao_charge": 0.02}], "new_bonds_angstrom": {"S16–H184": 1.39}, "largest_move_of_a_host_atom_angstrom": {"within 5 Å": 0.38, "beyond": 1.47}, "included_correction_for_periodic_images_eV": -0.04, "near_atoms_angstrom": {"H184": [-0.2, 0.16, 0.0], "S16": [0.75, -0.39, 0.86], "S47": [-2.27, -0.46, 1.11], "S31": [-0.67, 2.29, 1.1], "Mo48": [-0.65, -1.36, 2.59], "O105": [-0.88, -0.52, -2.87], "Mo1": [0.92, 1.33, 2.59], "O133": [2.66, -0.01, -1.53], "H182": [3.24, -0.17, -0.78], "O147": [-2.13, -2.28, -1.47], "S44": [-0.61, -3.25, 1.13], "S3": [2.55, 2.26, 1.11], "Mo29": [-2.25, 1.36, 2.64], "Si58": [0.17, 0.27, -3.84], "Si69": [-2.09, -1.6, -2.91], "O139": [0.27, 1.87, -3.52], "Mo26": [2.57, -1.44, 2.83]}}, "change of HSE06's formation energy in a cell of twice the area, eV": 0.09, "higher_forms_without_the_electronic_search": {"HSE06": [{"eV_higher": 0.16, "net_spin_moment_mu_B": 0, "new_bonds_angstrom": {"Si70–H184": 1.48}}], "r²SCAN": [{"eV_higher": 0.05, "net_spin_moment_mu_B": 0, "new_bonds_angstrom": {"Si70–H184": 1.49}}, {"eV_higher": 0.34, "net_spin_moment_mu_B": 0, "new_bonds_angstrom": {"Si58–H184": 1.5}}, {"eV_higher": 0.53, "net_spin_moment_mu_B": 0, "new_bonds_angstrom": {"Si79–H184": 1.51}}, {"eV_higher": 0.8, "net_spin_moment_mu_B": 0, "new_bonds_angstrom": {"Si81–H184": 1.53}}, {"eV_higher": 0.84, "net_spin_moment_mu_B": 0, "new_bonds_angstrom": {"Si88–H184": 1.55}}]}}], "agreement_of_the_functionals": {"formation_energies_of_one_sign": "3 of 3"}, "run_times": ["r²SCAN relaxation in our DFT code, 26 runs (183 to 184 atoms): 63 to 1,559 s each on 16 vCPUs (AMD EPYC, AMD EPYC 9755, Intel Xeon, Intel Xeon 6975P-C).", "search of the defect's forms with the learned potential PET-MAD, 2 runs (184 atoms): 293 to 465 s each on 16 vCPUs (AMD EPYC, Intel Xeon).", "r²SCAN single point with a search for lower states in our DFT code, 7 runs (183 to 184 atoms): 130 to 421 s each on 16 vCPUs (AMD EPYC, Intel Xeon, Intel Xeon 6975P-C).", "r²SCAN rough single points on the proposed forms in our DFT code, 6 runs (184 atoms): 18 to 104 s each on 16 vCPUs (AMD EPYC, Intel Xeon).", "relaxations with a learned potential, and not DFT, 6 runs (184 atoms): 8 to 16 s each on one shared H100.", "HSE06 relaxation in our DFT code, 5 runs (183 to 184 atoms): 359 to 626 s each on 16 vCPUs (AMD EPYC, Intel Xeon).", "HSE06 single point with a search for lower states in our DFT code, 6 runs (183 to 184 atoms): 909 to 2,043 s each on 16 vCPUs (AMD EPYC, AMD EPYC 9755, Intel Xeon, Intel Xeon 6975P-C).", "HISS single point with a search for lower states in our DFT code, 4 runs (183 to 184 atoms): 1,029 to 4,222 s each on 16 vCPUs (AMD EPYC, Intel Xeon).", "TASK single point with a search for lower states in our DFT code, 4 runs (183 to 184 atoms): 193 to 834 s each on 16 vCPUs (AMD EPYC, Intel Xeon, Intel Xeon 6975P-C).", "HSE06 relaxation in our DFT code (366 atoms): 61 s on one H200.", "HSE06 relaxation in our DFT code, 3 runs (367 atoms): 848 to 1,472 s each on 32 vCPUs (AMD EPYC)."]}